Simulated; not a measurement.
{"material": "amorphous Ti₇₀B₃₀", "family": "amorphous metals", "design": {"base": "Ti", "second": "B", "second_percent": 30, "third": null, "third_percent": 0, "fourth": null, "fourth_percent": 0}, "nominal_atomic_percent": {"B": 30.0, "Ti": 70.0}, "method": "One cell of this glass, which learned potentials quenched from the melt and DFT then relaxed. One cell's values scatter about the glass's. So fast a quench leaves more disorder than a real glass has, and the composition may really crystallise or unmix. VASP then calculated the cells in r²SCAN at one k-point, without spin. A cell counts as relaxed if no force is over 0.15 eV/Å. A learned potential proposes how the ions follow a strain, and directions in which it slides are pinned. That can leave one cell's modulus a fifth too high. The moduli are Voigt's averages, an upper bound. Neighbours are counted within the mean of their solid-angle shells (but within 0.4 Å of the sum of their covalent radii for a pair of B or P with B, Si, P or Ge), and their means are over the atoms. The mean bond length is over all those pairs. The check against measurements used each kind of bond's median instead, and not this mean. The formation energy is from the elements' crystals and molecules, whose runs had their own cutoff and k-meshes, with no correction.", "check_against_measurements": {"summary": "Against measurements on amorphous metals, this method's mean error, and its root-mean-square error in a change, were: density 3% high and 9% (31 cases); Young's modulus 9% low and 17% (58 cases, and 2 with no value). Over amorphous materials of all sorts, they were 1% high and 2% for 50 bond lengths, and 1% high and 13% for 53 coordination numbers. No formation energy or thermal conductivity was compared. Magnetisations were compared almost only for alloys rich in Fe, Co and Ni. The spins start parallel, so a dilute alloy can keep a moment here and really be no ferromagnet, as Co₄₅Y₅₅ did, with 0.12 T.", "properties": {"density": {"bar": "missed, with an error in a change of 9%, against a bar of 5.5% and 80% for predicting no change", "least_change_taken_as_resolved": "10%"}, "Young's modulus": {"bar": "missed, with an error in a change of 17% (20% among films), against a bar of 11% and 81% for predicting no change", "least_change_taken_as_resolved": "22%"}}}, "atoms_in_the_cell": {"B": 30, "Ti": 70}, "density_g_per_cm3": 4.475, "youngs_modulus_gpa": null, "mean_coordination": 11.34, "mean_bond_length_angstrom": 2.685, "formation_energy_ev_per_atom": -0.267, "bulk_modulus_gpa": null, "shear_modulus_gpa": null, "failures": [], "structure_from_the_learned_potential": {"cubic_cell_side_angstrom": 11.108, "positions_angstrom": {"B": [[4.68, 9.716, 3.41], [0.378, 7.464, 10.859], [2.524, 7.811, 8.367], [3.885, 5.287, 2.629], [8.527, 5.302, 9.597], [8.679, 1.557, 8.674], [4.441, 0.651, 7.457], [8.476, 8.498, 7.419], [9.682, 10.368, 3.857], [4.679, 2.242, 8.184], [4.809, 1.913, 3.682], [7.823, 4.608, 4.194], [10.152, 4.685, 9.141], [6.121, 10.894, 0.773], [10.305, 9.661, 2.367], [3.925, 4.087, 1.334], [8.829, 0.876, 3.924], [3.806, 7.12, 4.823], [5.966, 3.177, 7.46], [8.064, 8.737, 9.164], [9.164, 1.415, 0.863], [1.666, 3.818, 8.246], [0.457, 0.23, 8.374], [8.83, 1.484, 6.923], [8.565, 4.55, 5.716], [3.209, 0.253, 6.284], [5.417, 3.659, 0.481], [4.625, 8.023, 0.609], [2.387, 3.364, 1.001], [10.586, 2.322, 0.917]], "Ti": [[2.197, 11.051, 10.048], [7.317, 2.304, 5.144], [7.495, 4.514, 0.665], [8.236, 3.682, 7.734], [3.899, 4.941, 4.971], [3.54, 7.804, 2.655], [5.929, 6.333, 3.518], [1.753, 5.971, 3.855], [8.073, 6.812, 5.631], [7.793, 0.015, 10.233], [1.578, 3.972, 5.945], [2.671, 8.196, 10.7], [5.811, 3.79, 2.934], [10.087, 3.0, 5.059], [6.252, 4.867, 6.014], [6.391, 9.377, 7.556], [10.759, 2.399, 7.91], [3.256, 9.161, 5.235], [1.531, 1.4, 5.063], [4.364, 2.356, 5.845], [10.139, 5.847, 4.278], [4.864, 0.551, 9.866], [0.817, 9.555, 3.883], [5.156, 5.937, 0.886], [10.534, 5.27, 6.902], [0.801, 3.337, 10.385], [5.817, 9.097, 10.211], [6.124, 4.857, 9.422], [8.416, 10.729, 1.85], [9.432, 10.483, 8.06], [10.466, 0.362, 5.739], [10.222, 5.552, 0.164], [9.774, 7.146, 8.845], [0.306, 3.916, 2.33], [1.817, 6.994, 6.44], [5.297, 10.951, 5.471], [2.405, 1.686, 7.935], [1.001, 9.698, 1.004], [10.804, 0.957, 2.761], [3.196, 0.26, 3.573], [3.674, 9.714, 8.104], [7.986, 10.418, 5.49], [1.733, 1.289, 1.26], [10.621, 0.579, 10.457], [5.928, 8.438, 4.82], [6.944, 1.859, 1.082], [10.253, 8.462, 5.865], [2.823, 3.195, 3.219], [0.08, 7.34, 2.11], [6.383, 2.558, 9.716], [4.31, 1.806, 1.33], [9.131, 3.002, 10.35], [6.704, 0.984, 7.614], [8.736, 8.338, 3.41], [3.528, 3.551, 10.151], [6.222, 0.285, 3.117], [4.293, 6.79, 9.464], [6.289, 8.723, 1.929], [8.81, 2.953, 2.592], [7.563, 7.04, 10.864], [0.644, 8.994, 9.181], [7.086, 6.797, 8.146], [3.892, 4.432, 7.684], [4.58, 7.139, 6.887], [1.333, 10.071, 6.801], [1.291, 5.941, 9.167], [2.133, 5.615, 0.925], [9.563, 8.807, 0.091], [8.391, 5.995, 2.338], [3.989, 10.173, 1.172]]}}, "structure_relaxed_by_dft": {"cubic_cell_side_angstrom": 11.09, "positions_angstrom": {"B": [[4.61, 9.705, 3.464], [0.387, 7.439, 10.695], [2.728, 7.475, 8.41], [3.877, 5.276, 2.692], [8.556, 5.336, 9.593], [8.728, 1.572, 8.667], [4.485, 0.56, 7.452], [8.448, 8.562, 7.36], [9.599, 10.289, 3.717], [4.778, 2.144, 8.175], [4.695, 1.899, 3.622], [7.786, 4.534, 4.203], [10.149, 4.751, 9.092], [6.07, 10.843, 0.784], [10.281, 9.57, 2.262], [3.964, 4.088, 1.376], [8.606, 0.694, 3.781], [3.659, 7.093, 4.903], [6.006, 3.134, 7.423], [8.061, 8.791, 9.101], [9.108, 1.399, 0.857], [1.87, 3.685, 8.499], [0.501, 0.217, 8.409], [8.892, 1.614, 6.915], [8.546, 4.632, 5.703], [3.211, 0.271, 6.293], [5.448, 3.659, 0.543], [4.513, 8.021, 0.681], [2.429, 3.386, 1.012], [10.594, 2.236, 0.938]], "Ti": [[2.203, 10.939, 10.053], [7.369, 2.253, 5.156], [7.525, 4.472, 0.616], [8.29, 3.705, 7.743], [3.861, 4.9, 5.021], [3.436, 7.748, 2.697], [5.82, 6.36, 3.615], [1.671, 5.9, 3.871], [8.011, 6.927, 5.584], [7.772, 0.022, 10.162], [1.552, 4.171, 6.25], [2.624, 8.125, 10.637], [5.798, 3.781, 2.982], [10.162, 3.173, 5.164], [6.28, 4.844, 6.039], [6.312, 9.42, 7.559], [10.87, 2.386, 7.868], [3.134, 9.181, 5.249], [1.603, 1.69, 5.223], [4.424, 2.3, 5.85], [10.003, 5.799, 4.183], [4.91, 0.475, 9.813], [0.801, 9.584, 3.796], [5.239, 5.965, 0.99], [10.398, 5.473, 6.828], [0.832, 3.304, 10.442], [5.804, 9.033, 10.263], [6.199, 4.884, 9.373], [8.365, 10.619, 1.726], [9.468, 10.515, 7.986], [10.221, 0.496, 5.475], [10.189, 5.608, 0.202], [9.785, 7.208, 8.834], [0.276, 3.949, 2.246], [1.717, 7.095, 6.43], [5.25, 10.921, 5.435], [2.498, 1.619, 8.034], [1.092, 9.709, 1.049], [10.778, 0.883, 2.728], [3.085, 0.287, 3.616], [3.564, 9.578, 8.018], [7.929, 10.188, 5.365], [1.731, 1.304, 1.246], [10.566, 0.62, 10.407], [5.755, 8.367, 4.948], [6.929, 1.864, 1.092], [10.201, 8.548, 5.79], [2.818, 3.239, 3.203], [0.166, 7.404, 1.969], [6.421, 2.569, 9.686], [4.311, 1.788, 1.302], [9.189, 3.048, 10.351], [6.775, 0.984, 7.552], [8.679, 8.241, 3.257], [3.609, 3.546, 10.183], [6.178, 0.288, 3.095], [4.434, 6.669, 9.624], [6.189, 8.678, 2.014], [8.812, 2.89, 2.646], [7.738, 7.132, 10.911], [0.809, 8.821, 8.838], [7.075, 6.885, 8.162], [3.941, 4.331, 7.744], [4.482, 6.944, 6.958], [1.183, 10.364, 6.576], [1.292, 5.823, 9.057], [2.185, 5.627, 0.975], [9.714, 8.989, 10.991], [8.148, 5.841, 2.324], [3.921, 10.135, 1.253]]}}, "notes_on_the_results": {"why_null": "Values of youngs_modulus_gpa, bulk_modulus_gpa and shear_modulus_gpa that aren't known to be sound are left out."}, "run_times": ["melt and quench on the learned potential PET-MAD-S 1.6, 6 runs (100 atoms): 3,387 to 7,346 s each on 4 vCPUs (AMD EPYC, Intel Xeon).", "r²SCAN relaxation in VASP, 6 runs (100 atoms): 771 to 2,061 s each on 16 vCPUs (AMD EPYC, Intel Xeon).", "r²SCAN elastic constants in VASP, 6 runs (100 atoms): 1,174 to 2,127 s each on 16 vCPUs (AMD EPYC, Intel Xeon)."]}